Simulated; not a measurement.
{"formula": "NbCoNiGa", "space_group": "F-43m", "property": "Bader charges", "method": {"name": "r²SCAN, with Bader's analysis of the density", "program": "our DFT code", "known_error": "In our tests on over 100 crystals, our DFT code's and VASP's mean charges of an element differed by 0.01 e in the median, and by about 0.3 e at most, in perchlorates, where our DFT code's match a calculation with all the electrons."}, "notes": ["A Bader charge is not an oxidation state: in a salt it's usually smaller, and in an alloy it also counts how the atoms share the space.", "Our own script averages the atoms' charges, and gives any maximum of the density on a bond between two like atoms of a non-metal or metalloid to those atoms.", "Electrons between the atoms, as in an electride, count as an atom's unless the density has a maximum there.", "The remaining notes are on the crystal's structure and ground state.", "r²SCAN puts the magnetic metals Cr, Fe and Co too low in energy beside many of their compounds, so one that has been made can seem unstable, most of all where that element is among its competing phases.", "r²SCAN can give a metal moments that are too large, or that the real one lacks, and can choose the wrong order."], "caution": "The crystal's structure or ground state is in some doubt; see the notes after the results.", "structure": {"cell": {"a": 5.949}, "sites": [["Nb", "4a", 0, 0, 0], ["Co", "4c", 0.25, 0.25, 0.25], ["Ni", "4d", 0.75, 0.75, 0.75], ["Ga", "4b", 0.5, 0.5, 0.5]], "relaxed_in": "r²SCAN", "starting_structure": "a calculated one from the Alexandria database"}, "values": {"mean_charges_e": {"Nb": 1.11, "Co": -0.48, "Ni": -0.62, "Ga": -0.01}, "mean_basin_volumes_Å3": {"Nb": 13.3, "Co": 13.0, "Ni": 13.0, "Ga": 13.3}}, "ground_state": {"method": "r²SCAN", "program": "our DFT code", "energy_above_hull_meV_per_atom": 63, "magnetic_order": "antiferromagnetic"}, "notes_on_the_results": {"notes": ["The remaining notes are on the crystal's structure and ground state.", "The crystal's relaxation began in space group I-4m2 with 4 atoms in the primitive cell, and ended within 0.03 Å of the higher symmetry of space group F-43m.", "In its magnetic order, a distortion strains the crystal by up to 0.5% and shifts atoms by up to 0.03 Å, which is averaged out in the structure that is given."]}, "run_times": {"this_property": ["Our DFT code, r²SCAN single point with Bader charges (8 atoms, 864 k-points, spin-polarised): 1.8 min on 4 vCPUs (AMD EPYC)."]}}